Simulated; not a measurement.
{"formula": "CaMgAu2Sb2", "space_group": "Pm", "property": "Bader charges", "method": {"name": "r²SCAN, with Bader's analysis of the density", "program": "our DFT code", "known_error": "In our tests on over 100 crystals, our DFT code's and VASP's mean charges of an element differed by 0.01 e in the median, and by about 0.3 e at most, in perchlorates, where our DFT code's match a calculation with all the electrons."}, "notes": ["Sites are numbered by element in the order of the structure's list, and are given only where an element's atoms differ by 0.05 e or more.", "A Bader charge is not an oxidation state: in a salt it's usually smaller, and in an alloy it also counts how the atoms share the space.", "Our own script averages the atoms' charges, and gives any maximum of the density on a bond between two like atoms of a non-metal or metalloid to those atoms.", "Electrons between the atoms, as in an electride, count as an atom's unless the density has a maximum there.", "The values leave out spin–orbit coupling."], "values": {"mean_charges_e": {"Ca": 1.41, "Mg": 1.64, "Au": -1.21, "Sb": -0.32}, "charges_of_unlike_sites_e": {"Au1": -1.02, "Au2": -1.3, "Au3": -1.2, "Au4": -1.3, "Au5": -1.22, "Au6": -1.12, "Au7": -1.21, "Au8": -1.3, "Sb1": -0.22, "Sb2": -0.22, "Sb3": -0.08, "Sb4": -0.37, "Sb5": -0.43, "Sb6": -0.21, "Sb7": -0.53, "Sb8": -0.47}, "mean_basin_volumes_Å3": {"Ca": 13.7, "Mg": 6.7, "Au": 29.7, "Sb": 32.9}}, "structure": {"cell": {"a": 9.394, "b": 4.68, "c": 14.032, "beta": 109.18}, "sites": [["Ca", "1a", 0, 0, 0], ["Ca", "1a", 0.2491, 0, 0.4975], ["Ca", "1a", 0.507, 0, 0.9969], ["Ca", "1b", 0.1249, 0.5, 0.7411], ["Mg", "1a", 0.7461, 0, 0.4923], ["Mg", "1b", 0.3761, 0.5, 0.2471], ["Mg", "1b", 0.6455, 0.5, 0.7481], ["Mg", "1b", 0.8765, 0.5, 0.2513], ["Au", "1a", 0.1909, 0, 0.8736], ["Au", "1a", 0.4437, 0, 0.3657], ["Au", "1a", 0.6878, 0, 0.859], ["Au", "1a", 0.9247, 0, 0.3684], ["Au", "1b", 0.0707, 0.5, 0.138], ["Au", "1b", 0.3494, 0.5, 0.6326], ["Au", "1b", 0.5714, 0.5, 0.134], ["Au", "1b", 0.7997, 0.5, 0.609], ["Sb", "1a", 0.1265, 0, 0.2518], ["Sb", "1a", 0.381, 0, 0.7471], ["Sb", "1a", 0.6263, 0, 0.2467], ["Sb", "1a", 0.8743, 0, 0.7389], ["Sb", "1b", 0.2533, 0.5, 0.0016], ["Sb", "1b", 0.4997, 0.5, 0.4898], ["Sb", "1b", 0.7538, 0.5, 0.9971], ["Sb", "1b", 0.9968, 0.5, 0.4929]], "relaxed_in": "r²SCAN", "starting_structure": "a calculated one from the Open Quantum Materials Database"}, "ground_state": {"method": "r²SCAN", "program": "our DFT code", "energy_above_hull_meV_per_atom": 11, "magnetic_order": "none"}, "run_times": {"this_property": ["Our DFT code, r²SCAN single point with Bader charges (24 atoms, 168 k-points): 3.5 min on 16 vCPUs (Intel Xeon)."]}}